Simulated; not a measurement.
{"formula": "C26H16N6", "space_group": "P-1", "property": "spin–orbit splittings at the band edges", "method": {"name": "r²SCAN with spin–orbit coupling", "program": "dft", "known_error": "In our tests on 11 semiconductors with no atom heavier than tellurium, r²SCAN's split-off energies were typically 5% under the measured ones (in Carrier and Wei, arXiv:cond-mat/0403409), while its gaps are usually too narrow, and its spin splittings have had only one test against measurement (Sakano et al., arXiv:1205.3005)."}, "notes": ["The bands, and so the gap, were made self-consistent with spin–orbit coupling, with no atom moved.", "The crystal has an inversion, which with time reversal keeps every level twofold, so no band's spins are split.", "Coordinates of k are in the reciprocal axes of the conventional cell.", "The remaining notes are on the crystal's structure and ground state.", "In a crystal of molecules, the gap in r²SCAN+rVV10 was typically 35 to 45% narrower than by G₀W₀ in our tests."], "structure": {"cell": {"a": 7.33, "b": 7.395, "c": 10.785, "alpha": 105, "beta": 92.47, "gamma": 115.29}, "sites": [["C", "2i", 0.0291, 0.2154, 0.1231], ["C", "2i", 0.0693, 0.9566, 0.7113], ["C", "2i", 0.0728, 0.5954, 0.4048], ["C", "2i", 0.0809, 0.1514, 0.2241], ["C", "2i", 0.137, 0.4978, 0.5948], ["C", "2i", 0.1477, 0.6903, 0.3067], ["C", "2i", 0.1743, 0.8279, 0.9118], ["C", "2i", 0.1849, 0.3274, 0.0468], ["C", "2i", 0.21, 0.5939, 0.4999], ["C", "2i", 0.272, 1.0015, 0.7473], ["C", "2i", 0.324, 0.936, 0.8474], ["C", "2i", 0.3948, 0.4066, 0.1088], ["C", "2i", 0.4245, 0.6939, 0.5006], ["H", "2i", 0.027, 1.0054, 0.6328], ["H", "2i", 0.1629, 0.223, 0.9486], ["H", "2i", 0.1656, 0.4603, 0.0335], ["H", "2i", 0.2148, 0.7775, 0.99], ["H", "2i", 0.2382, 0.1837, 0.2525], ["H", "2i", 0.2417, 0.4973, 0.6687], ["H", "2i", 0.3888, 0.0872, 0.6979], ["H", "2i", 0.4813, 0.9678, 0.874], ["N", "2i", 0.2093, 0.7665, 0.2266], ["N", "2i", 0.4011, 0.2227, 0.4986], ["N", "2i", 0.4396, 0.5316, 0.8394]], "relaxed_in": "r²SCAN+rVV10", "starting_structure": "a measured one from the Crystallography Open Database"}, "values": {"r²SCAN_gap_without_the_coupling_eV": 2.09, "r²SCAN_gap_with_the_coupling_eV": 2.09, "valence_top_at": "zone-boundary point k = (0, 0.5, 0)", "conduction_bottom_at": "zone-boundary point k = (0, 0, 0.5)", "valence_spin_splitting_meV": 0, "valence_spin_splitting_coefficient_α_eV_Å": 0, "conduction_spin_splitting_meV": 0, "conduction_spin_splitting_coefficient_α_eV_Å": 0}, "ground_state": {"method": "r²SCAN+rVV10", "program": "dft", "energy_above_hull_meV_per_atom": 300, "magnetic_order": "none"}, "notes_on_the_results": {"notes": ["Without the coupling, neither edge is a threefold level that lies clear of the other bands, so no split-off energy is given.", "The remaining notes are on the crystal's structure and ground state.", "Its volume ends 9% smaller than in the measured structure from which it began. The calculation leaves out thermal and zero-point expansion."]}, "run_times": {"this_property": ["r²SCAN single point, 2 runs (48 atoms): 9 s (24 k-points) and 16 s (90 k-points) on 16 vCPUs.", "r²SCAN single point with band energies, 2 runs (48 atoms, 24 k-points): 15 s (bands at 45 k-points) and 21 s (bands at 92 k-points) on 16 vCPUs (Intel Xeon).", "r²SCAN+SOC single point with band energies (48 atoms, 24 k-points, with a search for the band edges over many further k-points): 18 s on 16 vCPUs (AMD EPYC).", "Together these used 21 vCPU-minutes."]}}